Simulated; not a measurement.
{"series": "A free film of non-polar orthorhombic (Pbcn) ZrO2 with (001) faces, at its crystal's own lattice, bare", "what_changes": "the thickness", "about": "These values are gathered from the members' own records, and the series may have further members that aren't given here. A pair of members is compared in the methods that have both. The methods disagree on it if two put it in opposite orders, each by more than any stated margin, and it's otherwise too close to tell if one is within that margin. Signs are counted likewise. A percentage is null where the mean size is within the margin. Agreement between methods doesn't show that they're right.", "quantities": [{"quantity": "the film's energy over the compound's usual crystal, in meV per cation", "methods_and_checks": ["Single points, in VASP unless another code is named, on r²SCAN+rVV10 structures that the learned potential PET-MAD searched, at 0 K with static nuclei. One-shot HSE06 is HSE06's energy and levels on r²SCAN+rVV10's orbitals, without self-consistency. r²SCAN+rVV10's bare surface energies, as means over Wulff shapes, against 17 measured on oxides, nearly all by calorimetry on powders: 28% off on average (our mark is 25%), and 7 are too large in size; the changes between them are 79% off (mark 50%), and 37 of 49 go the right way. This missed our marks. The measurements disagree too: monoclinic ZrO2 has 3.45 J/m² by its heat of solution (Radha et al., 2009), and 1.93 by that of adsorbing water (Drazin and Castro, 2015). r²SCAN+rVV10's shifts of the outer atoms, against 18 from diffraction on TiO2, Al2O3, MgO and ZnO: 64% off on average (our mark is 40%), and 12 are too large in size; 16 of 18 have the right sign. This missed our marks. A search with twice the effort, from another seed, found a lower form, by over 0.02 J/m², in 0 of 40 bare films that keep their phase. The largest gain was 0.00 J/m², or 0% of their mean surface energy. The records give the forms so found, but a film with no such start may have missed as much."], "members": [{"member": "2 layers", "note": "It has left its phase, as it was cut. ZrO2's free Pbcn crystal isn't quite a minimum in r²SCAN+rVV10. ", "r²SCAN+rVV10": 1437.9, "r²SCAN": 1238.5, "PBEsol": 1188.6, "LDA": 1425.9, "one-shot HSE06": 1105.0, "HSE06": 1105.1}, {"member": "4 layers", "note": "It has left its phase, as it was cut. ZrO2's free Pbcn crystal isn't quite a minimum in r²SCAN+rVV10. ", "r²SCAN+rVV10": 889.8, "r²SCAN": 763.8, "PBEsol": 740.9, "LDA": 893.9, "one-shot HSE06": 684.4, "HSE06": 683.9}, {"member": "5 layers", "note": "ZrO2's free Pbcn crystal isn't quite a minimum in r²SCAN+rVV10. ", "r²SCAN+rVV10": 813.6, "r²SCAN": 726.9, "PBEsol": 709.3, "LDA": 814.8, "one-shot HSE06": 685.8, "HSE06": 687.0}, {"member": "6 layers", "note": "It has left its phase, as it was cut. ZrO2's free Pbcn crystal isn't quite a minimum in r²SCAN+rVV10. ", "r²SCAN+rVV10": 648.3, "r²SCAN": 577.9, "PBEsol": 552.7, "LDA": 637.7, "one-shot HSE06": 555.1, "HSE06": 554.4}, {"member": "8 layers", "note": "It has left its phase, as it was cut. ZrO2's free Pbcn crystal isn't quite a minimum in r²SCAN+rVV10. ", "r²SCAN+rVV10": 507.5, "r²SCAN": 452.6, "PBEsol": 436.9, "LDA": 505.9, "one-shot HSE06": 437.2, "HSE06": 436.8}], "agreement": {"margin": 3.0, "all methods": {"on_each_member's_sign": {"agree": 5, "disagree": 0}, "on_each_pair's_order": {"agree": 9, "disagree": 1}}, "r²SCAN against r²SCAN+rVV10": {"on_each_member's_sign": {"agree": 5, "disagree": 0}, "on_each_pair's_order": {"agree": 10, "disagree": 0}, "mean_difference": -107.0, "mean_absolute_difference_as_percent_of_the_mean_size": 12.5, "mean_absolute_difference_in_changes_between_members_as_percent_of_their_mean_size": 16.4}, "PBEsol against r²SCAN+rVV10": {"on_each_member's_sign": {"agree": 5, "disagree": 0}, "on_each_pair's_order": {"agree": 10, "disagree": 0}, "mean_difference": -134.0, "mean_absolute_difference_as_percent_of_the_mean_size": 15.6, "mean_absolute_difference_in_changes_between_members_as_percent_of_their_mean_size": 19.5}, "LDA against r²SCAN+rVV10": {"on_each_member's_sign": {"agree": 5, "disagree": 0}, "on_each_pair's_order": {"agree": 10, "disagree": 0}, "mean_difference": -3.78, "mean_absolute_difference_as_percent_of_the_mean_size": 0.7, "mean_absolute_difference_in_changes_between_members_as_percent_of_their_mean_size": 2.1}, "one-shot HSE06 against r²SCAN+rVV10": {"on_each_member's_sign": {"agree": 5, "disagree": 0}, "on_each_pair's_order": {"agree": 9, "disagree": 0, "too_close_to_tell": 1}, "mean_difference": -166.0, "mean_absolute_difference_as_percent_of_the_mean_size": 19.3, "mean_absolute_difference_in_changes_between_members_as_percent_of_their_mean_size": 30.3}, "HSE06 against r²SCAN+rVV10": {"on_each_member's_sign": {"agree": 5, "disagree": 0}, "on_each_pair's_order": {"agree": 9, "disagree": 1}, "mean_difference": -166.0, "mean_absolute_difference_as_percent_of_the_mean_size": 19.3, "mean_absolute_difference_in_changes_between_members_as_percent_of_their_mean_size": 30.3}}}, {"quantity": "the film's gap, in eV", "methods_and_checks": ["Single points, in VASP unless another code is named, on r²SCAN+rVV10 structures that the learned potential PET-MAD searched, at 0 K with static nuclei. One-shot HSE06 is HSE06's energy and levels on r²SCAN+rVV10's orbitals, without self-consistency. The crystals' ionisation energies in HSE06, one-shot or self-consistent, against 9 from photoemission on oxides and GaN: 7% off on average (our mark is 10%), and 3 are too large in size; the changes between them are 71% off (mark 50%), and 24 of 27 go the right way. This missed our marks. A search with twice the effort, from another seed, found a lower form, by over 0.02 J/m², in 0 of 40 bare films that keep their phase. The largest gain was 0.00 J/m², or 0% of their mean surface energy. The records give the forms so found, but a film with no such start may have missed as much. One-shot gaps are wider than self-consistent ones by 10% in TiO2, 32% in CeO2, and within 5% of them in our other compounds that had both."], "members": [{"member": "2 layers", "note": "It has left its phase, as it was cut. ZrO2's free Pbcn crystal isn't quite a minimum in r²SCAN+rVV10. ", "r²SCAN+rVV10": 4.51, "one-shot HSE06": 5.72, "HSE06": 5.61}, {"member": "4 layers", "note": "It has left its phase, as it was cut. ZrO2's free Pbcn crystal isn't quite a minimum in r²SCAN+rVV10. ", "r²SCAN+rVV10": 4.47, "one-shot HSE06": 5.69, "HSE06": 5.57}, {"member": "5 layers", "note": "ZrO2's free Pbcn crystal isn't quite a minimum in r²SCAN+rVV10. ", "r²SCAN+rVV10": 3.92, "one-shot HSE06": 5.0, "HSE06": 4.86}, {"member": "6 layers", "note": "It has left its phase, as it was cut. ZrO2's free Pbcn crystal isn't quite a minimum in r²SCAN+rVV10. ", "r²SCAN+rVV10": 3.97, "one-shot HSE06": 5.12, "HSE06": 5.02}, {"member": "8 layers", "note": "It has left its phase, as it was cut. ZrO2's free Pbcn crystal isn't quite a minimum in r²SCAN+rVV10. ", "r²SCAN+rVV10": 3.99, "one-shot HSE06": 5.14, "HSE06": 5.04}], "agreement": {"margin": 0.05, "all methods": {"on_each_member's_sign": {"agree": 5, "disagree": 0}, "on_each_pair's_order": {"agree": 7, "disagree": 0, "too_close_to_tell": 3}}, "one-shot HSE06 against r²SCAN+rVV10": {"on_each_member's_sign": {"agree": 5, "disagree": 0}, "on_each_pair's_order": {"agree": 7, "disagree": 0, "too_close_to_tell": 3}, "mean_difference": 1.16, "mean_absolute_difference_as_percent_of_the_mean_size": 27.9, "mean_absolute_difference_in_changes_between_members_as_percent_of_their_mean_size": 20.2}, "HSE06 against r²SCAN+rVV10": {"on_each_member's_sign": {"agree": 5, "disagree": 0}, "on_each_pair's_order": {"agree": 7, "disagree": 0, "too_close_to_tell": 3}, "mean_difference": 1.05, "mean_absolute_difference_as_percent_of_the_mean_size": 25.1, "mean_absolute_difference_in_changes_between_members_as_percent_of_their_mean_size": 22.0}}}]}